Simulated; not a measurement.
{"formula": "BaAuZn11", "space_group": "C2/m", "property": "optical response and colour of a metal", "method": {"name": "r²SCAN", "program": "dft", "known_error": "In our tests on 21 metals, its reflectance near 633 nm missed the measured one by 4 percentage points in the median, but by 19 to 28 in copper, TiN and AuAl₂, and in an earlier test by 38 in VN."}, "notes": ["The spectrum is that of independent particles, without local fields or spin–orbit coupling. The free electrons' damping isn't calculated, but taken as 0.1 eV. The transitions between bands are smeared by 0.1 eV, and their lifetimes, which would smooth peaks and dips, are left out.", "A reflectance is a flat surface's at normal incidence, and the colour is that of its mirror reflection in daylight. They and ε are means over polarisations. The film is free-standing and has that mean ε, and the sunlight is AM1.5G. The sphere is far smaller than the wavelength, and a value for a range is a mean over photon energy.", "The lowest plasmon is taken as the first energy at which ε₁ rises through zero with an ε₂ under 2, or under 5 if that zero is sharp. The strongest peak of energy loss can lie far higher. Over 8 eV ε₁ often grazes zero, so the plasmon can be many eV wide, and another zero could have counted. Its energy hasn't been tested against measurement."], "values": {"unscreened_plasma_energy_of_free_electrons_eV": 5.32, "least_unscreened_plasma_energy_over_polarisations_eV": 4.13, "polarisation_of_plasmon_and_onset": "in the direction in which the crystal conducts best", "lowest_plasmon_eV": 11.27, "interband_onset_eV": null, "reflectance_percent": {"450 nm": 74, "550 nm": 73, "633 nm": 73, "650 nm": 73}, "permittivity_at_633_nm": {"ε1": -19, "ε2": 28}, "interband_ε2": {"0.5 eV": 109, "0.75 eV": 65, "1 eV": 51, "1.25 eV": 47, "1.5 eV": 39, "2 eV": 27, "3 eV": 11, "5 eV": 3.3}, "plasmonic_quality_−ε1/ε2_at_633_nm": 0.66, "colour_CIELAB": {"L*": 89, "a*": 0, "b*": 0, "C*": 0}, "sunlight_absorbed_by_an_opaque_piece_percent": 25, "daylight_through_a_10_nm_film_percent": 15, "width_of_hyperbolic_range_eV": 0.0, "absorption_of_a_small_sphere_in_water_um2_per_um3": {"400 to 700 nm": 10, "700 to 1350 nm": 2.6}, "mean_interband_ε2_from_800_to_2500_nm": 57}, "structure": {"cell": {"a": 5.142, "b": 13.23, "c": 6.965, "beta": 111.04}, "sites": [["Ba", "2a", 0, 0, 0], ["Au", "2d", 0, 0.5, 0.5], ["Zn", "2c", 0, 0, 0.5], ["Zn", "4e", 0.25, 0.25, 0], ["Zn", "8j", 0.1199, 0.3751, 0.2425], ["Zn", "8j", 0.1659, 0.1802, 0.3586]], "relaxed_in": "r²SCAN", "starting_structure": "a calculated one from the Alexandria database"}, "ground_state": {"method": "r²SCAN", "program": "dft", "energy_above_hull_meV_per_atom": 113, "magnetic_order": "none"}, "notes_on_the_results": {"notes": ["The free electrons' plasma energy is 5.32 eV (6.6 at 8° from a, 4.9 nearly perpendicular to the ab plane and 4.1 along b). The plasmon is given for light polarised in the direction in which the crystal conducts best. With the transitions between bands, the lowest plasmon lies at 11.27 eV, where that polarisation's ε₁ rises through zero and ε₂, with the free electrons' part, is 1.0.", "For light polarised in the direction in which the crystal conducts best, the ε₂ of the transitions between bands is already over 1 at 0.3 eV, the lowest energy that is looked at, so no onset is given. A clear window, in which it stays under 1 just above the plasmon, is looked for only where the plasmon lies under 5 eV.", "At 633 nm, depending on the polarisation, the reflectance runs from 72 to 75%, a contrast of 2 points by the unrounded values.", "The absorption of a small sphere of it in water has no strong, clear peak between 0.5 and 5 eV, but rises to 146 μm² per μm³ by 5 eV. The sphere's plasmon needs ε₁ near −3.5 and a small ε₂."]}, "run_times": {"this_property": ["r²SCAN single point with independent-particle optics (13 atoms, 324 k-points, 154 bands, k·p interpolation between the k-points): 2.4 min on 16 vCPUs (Intel Xeon)."]}}